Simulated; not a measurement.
{"subject": "A step of wet etching: the Si–N bond of Si(OH)₃–NHSi(OH)₃, attacked in water by HF with HCl, with 3 further water molecules", "context": "The cluster is a free molecule that stands for one site of silicon nitride, with no lattice to hold it. The etchant is met in HF–HCl cleans. Clusters and etchants are crossed systematically, so this needn't be a workable etch, and one step's rate isn't a film's etch rate.", "cluster_smiles": "O[Si](O)(O)[NH:2][Si:1](O)(O)O", "etchant_smiles": "[FH:3].Cl", "numbered_atoms": "1 is the centre, 2 leaves it, and 3 or an atom like it attacks. Protons on N, O, S and halogens are free to move, so the names are of the starting forms.", "total_charge": 0, "method": {"search": "A learned potential (OrbMol-v2), with a correction for the solvent that we fitted to DFT, searched at random for the complexes, intermediates and saddles, with protons passing directly or by way of the other molecules. It kept only paths on which the named etchant breaks the named bond, though a water may bind the centre too, and which leave the cluster's other bonds whole. So an attack by another of the molecules, on another bond or on a capping group may be faster. Most of that search ran on a quicker network that we taught to copy the potential, which then refined the lowest. All structures are closed shells, so no path by way of radicals, or of the solid's own electrons and holes, was searched.", "structures_and_vibrations": "B3LYP-D4 in PySCF, in a C-PCM continuum of water with SMD's radii (but at least 2 Å for metals), then converged the lowest candidates, followed each saddle downhill to both its ends by relaxations in short steps, and gave the vibrations, by differences of its forces. Its basis is def2-SVP on H to F, and def2-TZVP on heavier atoms without the main groups' f functions, with diffuse functions on N, chalcogens and halogens. Every structure, vibration and energy here is from DFT or beyond. ", "energies": "Final energies are single points by PySCF, in the def2-TZVPD basis with density fitting, in SMD's continuum of water at 25 °C, with SMD18's radii for Br and I and at least 2 Å for each metal. Elements past Kr have def2's scalar-relativistic core potentials, and there is no other relativity, no spin–orbit coupling and no counterpoise correction. The second continuum is C-PCM, with 1.2 times the van der Waals radii (1.32 Å for H, and at least 2.4 Å for metals) and no surface tensions. The values in a vacuum are on the same structures. There most ions with two or more negative charges don't bind their last electrons, which only the basis holds in. CCSD(T) is a composite estimate of its basis limit in a vacuum, with ωB97M-V's solvation energy added: Hartree–Fock in quadruple zeta, MP2's correlation extrapolated from triple and quadruple zeta (both by PySCF), and Psi4's DLPNO-CCSD(T) less its local MP2 in triple zeta, with its normal cut-offs, but for a tight one on pairs and looser ones on triples. The bases are jun-cc-pV(n+d)Z for H, B to F and Al to Cl, cc-pwCVnZ for the d block, and aug-cc-pwCVnZ less its highest diffuse shell for the heavier p block, with core potentials from Cu on. The d block's outer cores and the heavier p block's d shells are correlated, and other cores are frozen. On 14 small reactions of ours, the local approximation was 0.014 eV (0.6% of their mean size) from canonical CCSD(T) on average, and at most 0.04 eV (3%), and bound every complex a little too weakly.", "charges_and_bond_orders": "Charges, Wiberg's bond orders (both in intrinsic atomic orbitals) and frontier levels are ωB97M-V's in SMD. Atoms are numbered by their lines in that point's own structure, and angles are in degrees.", "free_energies": "A free energy adds to each method's energy the zero-point and thermal terms of a rigid rotor and harmonic oscillator, with Grimme's free-rotor entropy for soft modes, at 1 mol/L. Each state is the lowest arrangement that was found for it, with no symmetry number or entropy of conformers, so values are for one bond. Changes of conformer and of hydrogen bonds, the moves of protons away from an intermediate's centre or within the reactants' and products' complexes, and a metal's uptake of water are all taken to be fast.", "barriers_and_rates": "The barrier is the largest rise in free energy along the path, from the separate reactants, their complex, or any intermediate that is reached before that rise's top. B3LYP-D4, with estimated thermal terms, judges which minima off the path are so reached. But where such a minimum seemed deep enough to raise the barrier, and its way in lay within about 30 kJ/mol of that top, ωB97M-V at 25 °C settles it for all methods. Every method's barrier is along the path that is lowest by ωB97M-V, which needn't be its own lowest. Rates are Eyring's, with no tunnelling or recrossing. The continuum is that of pure water at 25 °C at every temperature, which is a rough stand-in for a hot or concentrated bath, and its own entropy is counted in the energy. Bringing molecules together costs a gas's entropy here, so a barrier from the separate reactants probably grows too fast with temperature, by roughly 15 kJ/mol in 100 K, and these rates give no reliable activation energy."}, "known_errors": "These calculations missed their check against measurements, in every method. On 31 measured rates of molecules in water, ωB97M-V's barriers are 13 kJ/mol (17%) off on average, which is over a hundredfold in rate. It orders 49 of 53 clearly different pairs of molecules' rates rightly, but its differences are about as far off as the measured ones are large. Against 19 etch rates of Si, Ge and their compounds, each taken as one site's barrier, it's 27 kJ/mol (30%) off, and orders only 16 of 21 clear pairs rightly, so it doesn't predict selectivities. Its 22 activation energies are 30 kJ/mol (51%) too low on average. No molecule tested an oxidation, fluoride's attack on Si, or any bond of Si or Ge but Si–O, and nothing tested HfO₂, ZrO₂, a low-k film or any III–V compound but AlN. For Si–N bonds, ωB97M-V's barriers are 38 kJ/mol (40%) too low on average against six etch rates of silicon nitride, and they wrongly make it faster than silica in dilute HF. In our own tests, three new searches in place of the one, with an earlier and less thorough way of following them up, moved 102 barriers by 4 kJ/mol (6%) on average, 13 of them by over 10, and by at most 26. Converging and vibrating the structures again in a triple-zeta basis on every atom moved 21 smaller cases' barriers by 1.2 kJ/mol (1.4%) on average, and by at most 4. The forces leave out the grid's response. Adding it, on a finer grid, moved 34 structures' free energies by 0.3 kJ/mol on average (0.4% of a typical barrier), and by at most 3.", "separate_reactants": {"about": "The zero of every level is the cluster alone at 1 mol/L, and the etchant together with its waters at 1 mol/L, each in the continuum. That leaves out the coming together of Cl⁻, H₃O⁺ and HF from a dilute bath, whose free energy is +45 kJ/mol by ωB97M-V at 1 mol/L, from three waters round each.", "cluster": {"centre": "Si6", "centre's_charge": 1.92, "centre's_neighbours": [{"atoms": "Si6–N5", "group": "NH(Si), which leaves", "length_ang": 1.708, "bond_order": 0.77, "charge": -1.23, "hydrogen_bonds_accepted": 0}, {"atoms": "Si6–O7", "group": "OH", "length_ang": 1.647, "bond_order": 0.72, "charge": -0.89, "hydrogen_bonds_accepted": 1, "angle_from_the_leaving_atom": 103}, {"atoms": "Si6–O8", "group": "OH", "length_ang": 1.639, "bond_order": 0.75, "charge": -0.91, "hydrogen_bonds_accepted": 0, "angle_from_the_leaving_atom": 115}, {"atoms": "Si6–O9", "group": "OH", "length_ang": 1.639, "bond_order": 0.75, "charge": -0.91, "hydrogen_bonds_accepted": 0, "angle_from_the_leaving_atom": 114}], "highest_filled_eV": -10.229, "lowest_empty_eV": 0.48, "imaginary_modes_counted_as_real_per_cm": ["21i"]}, "etchant_with_its_waters": {"molecules": "Cl⁻ + HF + H₃O⁺ + 2 H₂O", "highest_filled_eV": -9.801, "imaginary_modes_counted_as_real_per_cm": ["38i"]}}, "mechanism": "associative: the centre takes a new group, and the bond breaks afterwards", "lowest_path_found": [{"point": "the reactants' complex", "molecules": "Si₂H₈NO₆⁺ + HF + Cl⁻ + 3 H₂O", "free_energy_at_25_C_kJ_per_mol": {"ωB97M-V": 8.0, "PBE0-D3(BJ)": 4.5, "r²SCAN-D4": 1.4, "LC-ωPBE-D3(BJ)": 10.3, "ωB97M-V in C-PCM": 3.8}, "energy_without_thermal_terms_by_ωB97M-V_kJ_per_mol": -69.3, "centre": "Si6", "centre's_charge": 1.95, "centre's_neighbours": [{"atoms": "Si6–N5", "group": "NH₂(Si), which leaves", "length_ang": 1.849, "bond_order": 0.53, "charge": -0.99, "hydrogen_bonds_accepted": 0}, {"atoms": "Si6–O7", "group": "OH", "length_ang": 1.61, "bond_order": 0.79, "charge": -0.9, "hydrogen_bonds_accepted": 1, "angle_from_the_leaving_atom": 107}, {"atoms": "Si6–O8", "group": "OH", "length_ang": 1.615, "bond_order": 0.8, "charge": -0.9, "hydrogen_bonds_accepted": 0, "angle_from_the_leaving_atom": 105}, {"atoms": "Si6–O9", "group": "OH", "length_ang": 1.607, "bond_order": 0.83, "charge": -0.91, "hydrogen_bonds_accepted": 0, "angle_from_the_leaving_atom": 106}], "imaginary_modes_counted_as_real_per_cm": ["64i"]}, {"point": "saddle 1", "what": "Between the two ends of its descents, Si6–F10 forms and H19 moves from F10 to O13.", "unstable_mode_per_cm": "215i", "that_mode_mostly_changes": ["Si6–F10", "F10–H19", "O13–H19"], "free_energy_at_25_C_kJ_per_mol": {"ωB97M-V": 10.6, "PBE0-D3(BJ)": 16.6, "r²SCAN-D4": 8.9, "LC-ωPBE-D3(BJ)": 17.8, "ωB97M-V in C-PCM": 4.7}, "energy_without_thermal_terms_by_ωB97M-V_kJ_per_mol": -65.3, "centre": "Si6", "centre's_charge": 1.9, "centre's_neighbours": [{"atoms": "Si6–N5", "group": "NH₂(Si), which leaves", "length_ang": 1.878, "bond_order": 0.5, "charge": -0.97, "hydrogen_bonds_accepted": 0}, {"atoms": "Si6–O7", "group": "OH", "length_ang": 1.615, "bond_order": 0.8, "charge": -0.92, "hydrogen_bonds_accepted": 0, "angle_from_the_leaving_atom": 99}, {"atoms": "Si6–O8", "group": "OH", "length_ang": 1.622, "bond_order": 0.77, "charge": -0.9, "hydrogen_bonds_accepted": 0, "angle_from_the_leaving_atom": 95}, {"atoms": "Si6–O9", "group": "OH", "length_ang": 1.63, "bond_order": 0.78, "charge": -0.9, "hydrogen_bonds_accepted": 0, "angle_from_the_leaving_atom": 95}, {"atoms": "Si6–F10", "group": "F", "length_ang": 2.345, "bond_order": 0.17, "charge": -0.6, "hydrogen_bonds_accepted": 1, "angle_from_the_leaving_atom": 174}], "other_changing_bonds": [{"atoms": "F10–H19", "length_ang": 1.161, "bond_order": 0.39}, {"atoms": "O13–H19", "length_ang": 1.189, "bond_order": 0.44}]}, {"point": "intermediate 1", "what": "an adduct", "molecules": "Si₂H₈NO₆F + Cl⁻ + H₃O⁺ + 2 H₂O", "free_energy_at_25_C_kJ_per_mol": {"ωB97M-V": -33.0, "PBE0-D3(BJ)": -29.0, "r²SCAN-D4": -33.2, "LC-ωPBE-D3(BJ)": -27.1, "ωB97M-V in C-PCM": -27.9}, "energy_without_thermal_terms_by_ωB97M-V_kJ_per_mol": -125.8, "centre": "Si6", "centre's_charge": 1.91, "centre's_neighbours": [{"atoms": "Si6–N5", "group": "NH₂(Si), which leaves", "length_ang": 1.971, "bond_order": 0.42, "charge": -0.97, "hydrogen_bonds_accepted": 0}, {"atoms": "Si6–O7", "group": "OH", "length_ang": 1.685, "bond_order": 0.65, "charge": -0.85, "hydrogen_bonds_accepted": 1, "angle_from_the_leaving_atom": 88}, {"atoms": "Si6–O8", "group": "OH", "length_ang": 1.663, "bond_order": 0.72, "charge": -0.92, "hydrogen_bonds_accepted": 0, "angle_from_the_leaving_atom": 87}, {"atoms": "Si6–O9", "group": "OH", "length_ang": 1.671, "bond_order": 0.69, "charge": -0.89, "hydrogen_bonds_accepted": 1, "angle_from_the_leaving_atom": 87}, {"atoms": "Si6–F10", "group": "F", "length_ang": 1.704, "bond_order": 0.52, "charge": -0.64, "hydrogen_bonds_accepted": 0, "angle_from_the_leaving_atom": 180}]}, {"point": "saddle 2", "what": "Between the two ends of its descents, Si6–N5 breaks.", "unstable_mode_per_cm": "156i", "that_mode_mostly_changes": ["N5–Si6"], "free_energy_at_25_C_kJ_per_mol": {"ωB97M-V": -18.2, "PBE0-D3(BJ)": -15.6, "r²SCAN-D4": -23.2, "LC-ωPBE-D3(BJ)": -8.4, "ωB97M-V in C-PCM": -21.1}, "energy_without_thermal_terms_by_ωB97M-V_kJ_per_mol": -108.5, "centre": "Si6", "centre's_charge": 1.94, "centre's_neighbours": [{"atoms": "Si6–N5", "group": "NH₂(Si), which leaves", "length_ang": 2.392, "bond_order": 0.22, "charge": -1.01, "hydrogen_bonds_accepted": 0}, {"atoms": "Si6–O7", "group": "OH", "length_ang": 1.647, "bond_order": 0.73, "charge": -0.89, "hydrogen_bonds_accepted": 1, "angle_from_the_leaving_atom": 86}, {"atoms": "Si6–O8", "group": "OH", "length_ang": 1.657, "bond_order": 0.71, "charge": -0.87, "hydrogen_bonds_accepted": 1, "angle_from_the_leaving_atom": 85}, {"atoms": "Si6–O9", "group": "OH", "length_ang": 1.644, "bond_order": 0.75, "charge": -0.91, "hydrogen_bonds_accepted": 0, "angle_from_the_leaving_atom": 79}, {"atoms": "Si6–F10", "group": "F", "length_ang": 1.647, "bond_order": 0.57, "charge": -0.62, "hydrogen_bonds_accepted": 0, "angle_from_the_leaving_atom": 177}]}, {"point": "the products' complex", "molecules": "SiH₆NO₃⁺ + SiH₃O₃F + Cl⁻ + 3 H₂O", "free_energy_at_25_C_kJ_per_mol": {"ωB97M-V": -81.5, "PBE0-D3(BJ)": -78.3, "r²SCAN-D4": -83.1, "LC-ωPBE-D3(BJ)": -72.9, "ωB97M-V in C-PCM": -92.7}, "energy_without_thermal_terms_by_ωB97M-V_kJ_per_mol": -160.5, "centre": "Si6", "centre's_charge": 2.0, "centre's_neighbours": [{"atoms": "Si6–N5", "group": "NH₃(Si), which leaves", "length_ang": 3.956, "bond_order": 0, "charge": -0.81, "hydrogen_bonds_accepted": 0}, {"atoms": "Si6–O7", "group": "OH", "length_ang": 1.616, "bond_order": 0.8, "charge": -0.92, "hydrogen_bonds_accepted": 0}, {"atoms": "Si6–O8", "group": "OH", "length_ang": 1.619, "bond_order": 0.77, "charge": -0.92, "hydrogen_bonds_accepted": 1}, {"atoms": "Si6–O9", "group": "OH", "length_ang": 1.636, "bond_order": 0.73, "charge": -0.89, "hydrogen_bonds_accepted": 1}, {"atoms": "Si6–F10", "group": "F", "length_ang": 1.606, "bond_order": 0.63, "charge": -0.58, "hydrogen_bonds_accepted": 0}]}], "barrier": {"at_25_C_kJ_per_mol": {"ωB97M-V": 14.8, "PBE0-D3(BJ)": 16.6, "r²SCAN-D4": 10.0, "LC-ωPBE-D3(BJ)": 18.7, "ωB97M-V in C-PCM": 6.8}, "range_over_the_methods_kJ_per_mol": 11.9, "that_range_as_percent_of_ωB97M-V's_barrier": 80, "by_ωB97M-V_it_runs": "from intermediate 1 to saddle 2", "its_parts_by_ωB97M-V_kJ_per_mol": {"energy_in_a_vacuum": -25.8, "the_continuum": 43.1, "zero_point_energy": -4.3, "thermal_enthalpy": -2.0, "minus_T_times_entropy": 3.8}, "the_same_rise_by_the_structures'_B3LYP-D4_kJ_per_mol": 12.7}, "rates": [{"celsius": 25, "barrier_by_ωB97M-V_kJ_per_mol": 14.8, "log10_of_the_rate_per_second_with_1_mol_per_L_of_etchant_with_its_parts_together": {"ωB97M-V": 10.2, "PBE0-D3(BJ)": 9.9, "r²SCAN-D4": 11.0, "LC-ωPBE-D3(BJ)": 9.5, "ωB97M-V in C-PCM": 11.6}}, {"celsius": 80, "barrier_by_ωB97M-V_kJ_per_mol": 22.1, "log10_of_the_rate_per_second_with_1_mol_per_L_of_etchant_with_its_parts_together": {"ωB97M-V": 9.6, "PBE0-D3(BJ)": 8.7, "r²SCAN-D4": 9.9, "LC-ωPBE-D3(BJ)": 8.5, "ωB97M-V in C-PCM": 10.5}}], "net_reaction": {"about": "That bond's reaction with the neutral reagent, between separate molecules in the continuum with no explicit water, each at 1 mol/L but for water, which is pure. Against eight measured equilibria, ωB97M-V's net reactions are 28 kJ/mol (109%) too favourable for the four in which HF replaces a borate's OH, and 6 (47%) off on average for the rest. Against the NBS tables (Wagman et al., J. Phys. Chem. Ref. Data 11, Suppl. 2, 1982), ωB97M-V in SMD hydrates a lone HF 14 kJ/mol (43%) too weakly, and a water 4 kJ/mol (16%) too strongly, which by itself makes the side with HF too high.", "smiles": "F + O[Si](O)(O)N[Si](O)(O)O >> N[Si](O)(O)O + O[Si](O)(O)F", "free_energy_at_25_C_kJ_per_mol": {"ωB97M-V": -75.5, "PBE0-D3(BJ)": -70.1, "r²SCAN-D4": -78.8, "LC-ωPBE-D3(BJ)": -70.8, "CCSD(T)": -75.3, "ωB97M-V in C-PCM": -75.8}, "energy_without_thermal_terms_by_ωB97M-V_kJ_per_mol": -60.1}, "starts_in_the_search": 11456, "series": ["Si(OH)₃ bound to N, in which what changes is the group that leaves", "M(OH)₃–NHM(OH)₃, in which what changes is the element M", "Si(OH)₃–NHSi(OH)₃ with each etchant"], "structures_ang": {"the separate cluster": ["O -0.896 0.297 1.940", "Si 0.588 0.713 1.385", "O 0.859 2.322 1.573", "O 1.784 0.120 2.341", "N 0.717 0.187 -0.244", "Si -0.351 -0.601 -1.319", "O -1.670 -0.917 -0.385", "O -0.733 0.260 -2.660", "O 0.286 -1.947 -2.003", "H -1.456 -0.188 1.298", "H 0.291 2.936 1.086", "H 1.889 -0.842 2.390", "H 1.627 0.395 -0.664", "H -2.486 -1.257 -0.782", "H -1.093 1.152 -2.542", "H 0.642 -2.630 -1.414"], "the reactants' complex": ["O 0.936 -1.412 -2.996", "Si 0.615 -1.138 -1.433", "O -0.959 -1.169 -1.085", "O 1.574 -1.985 -0.460", "N 1.104 0.629 -1.323", "Si 1.269 1.471 0.315", "O 0.445 0.598 1.388", "O 2.850 1.465 0.645", "O 0.793 2.987 0.073", "F -1.374 3.124 -1.413", "Cl -2.428 0.918 2.210", "O -2.540 1.127 -0.873", "O -1.808 -2.030 1.204", "O 0.867 -2.050 2.095", "H 0.740 -2.268 -3.407", "H -1.298 -1.538 -0.196", "H 1.367 -2.096 0.512", "H 2.002 0.750 -1.818", "H -0.512 0.757 1.640", "H 3.248 0.763 1.182", "H -0.025 3.166 -0.459", "H -1.901 2.222 -1.186", "H -2.607 1.100 0.117", "H 0.438 1.165 -1.902", "H -2.004 0.331 -1.099", "H -0.971 -2.235 1.670", "H -2.111 -1.189 1.616", "H 0.857 -1.074 2.182", "H 1.435 -2.389 2.804"], "saddle 1": ["O 0.982 2.049 -0.697", "Si -0.438 2.247 -1.422", "O -0.312 3.239 -2.698", "O -1.672 2.713 -0.470", "N -0.933 0.677 -2.193", "Si -0.895 -0.842 -1.089", "O 0.652 -1.266 -1.276", "O -1.362 -0.043 0.243", "O -1.987 -1.689 -1.954", "F -1.071 -2.764 0.242", "Cl -0.937 -0.228 3.305", "O 1.426 1.123 1.755", "O 0.414 -2.676 2.060", "O 2.308 -1.277 0.841", "H 1.291 -1.302 -0.517", "H 0.075 4.123 -2.606", "H -1.932 2.066 0.211", "H -1.880 0.787 -2.584", "H -0.336 -2.761 1.141", "H -1.253 -0.312 1.185", "H -2.183 -2.578 -1.618", "H -0.340 0.494 -3.015", "H 1.085 1.716 0.239", "H 0.670 0.796 2.303", "H 1.927 1.727 2.325", "H 1.240 -2.261 1.679", "H 0.018 -1.959 2.629", "H 2.181 -0.368 1.213", "H 3.262 -1.430 0.772"], "intermediate 1": ["O 1.830 -0.142 1.079", "Si 1.827 0.061 -0.527", "O 2.899 -0.931 -1.242", "O 2.177 1.569 -1.010", "N 0.215 -0.408 -1.180", "Si -0.568 -2.190 -0.866", "O -0.945 -1.684 0.697", "O -1.619 -1.835 -2.105", "O 0.945 -2.822 -1.188", "F -1.241 -3.729 -0.585", "Cl 0.678 3.890 0.349", "O 0.495 1.718 2.545", "O -1.652 2.006 -0.511", "O -1.657 0.610 1.624", "H 1.391 0.509 1.679", "H 2.527 -1.832 -1.356", "H 1.734 2.345 -0.578", "H -0.490 0.301 -0.926", "H -1.375 -2.368 1.234", "H -2.256 -2.536 -2.303", "H 1.009 -3.786 -1.129", "H 0.268 -0.323 -2.203", "H 0.668 1.968 3.466", "H -0.860 1.013 2.106", "H 0.586 2.539 1.995", "H -2.457 2.458 -0.808", "H -0.987 2.714 -0.323", "H -1.770 1.193 0.783", "H -1.370 -0.309 1.282"], "saddle 2": ["O -1.408 1.470 0.356", "Si -0.477 1.737 -0.960", "O 1.103 1.399 -0.787", "O -0.586 3.274 -1.504", "N -1.047 0.510 -2.061", "Si -0.715 -1.735 -1.306", "O 0.888 -1.355 -1.288", "O -1.588 -1.275 0.026", "O -1.485 -1.992 -2.735", "F -0.531 -3.305 -0.842", "Cl -0.378 1.468 3.237", "O 2.267 1.201 1.592", "O -0.277 -1.437 2.351", "O 1.994 -1.525 1.346", "H 1.137 -0.407 -1.289", "H 1.575 1.411 0.093", "H -1.459 3.683 -1.611", "H -2.052 0.551 -2.253", "H -0.860 -1.470 1.532", "H -1.776 -0.319 0.151", "H -1.628 -2.925 -2.959", "H -0.585 0.521 -2.974", "H -1.087 1.588 1.288", "H 3.018 1.758 1.849", "H 1.544 1.391 2.237", "H 0.729 -1.514 1.969", "H -0.361 -0.499 2.711", "H 1.770 -1.620 0.394", "H 2.275 -0.582 1.438"], "the products' complex": ["O -0.914 0.652 -2.333", "Si -0.251 1.234 -0.979", "O -0.107 2.830 -1.114", "O 1.105 0.450 -0.576", "N -1.435 0.927 0.376", "Si -0.920 -2.862 -0.635", "O 0.327 -3.289 0.300", "O -0.513 -2.097 -2.002", "O -2.011 -1.892 0.102", "F -1.647 -4.246 -1.005", "Cl 1.663 -1.061 1.968", "O 0.811 3.836 1.164", "O 0.108 1.615 2.683", "O 2.004 -1.503 -2.420", "H -0.918 -0.329 -2.411", "H 0.271 3.303 -0.313", "H 1.293 0.002 0.297", "H -1.717 -0.074 0.417", "H 0.777 -2.598 0.853", "H 0.658 0.799 2.663", "H -2.481 -2.216 0.887", "H -1.038 1.185 1.309", "H 0.654 3.102 1.803", "H -0.251 1.670 3.582", "H 1.940 -0.767 -1.775", "H 1.771 3.979 1.170", "H 2.655 -2.117 -2.044", "H -2.300 1.472 0.257", "H 0.465 -2.004 -2.225"]}, "run_times": ["search by a learned potential (OrbMol-v2) plus a model of solvation (29 atoms): 851 s on 32 vCPUs (AMD EPYC).", "convergence of saddles, with the descents to their ends, by B3LYP-D4 in C-PCM water, in PySCF, 2 runs (29 atoms): 770 to 1,241 s each on 16 vCPUs (AMD EPYC, Intel Xeon).", "relaxation of the lowest candidates by B3LYP-D4 in C-PCM water, in PySCF, 4 runs (29 atoms): 514 to 560 s each on 16 vCPUs (AMD EPYC, Intel Xeon).", "vibrations by B3LYP-D4 in C-PCM water, in PySCF, 6 runs (29 atoms): 635 to 1,301 s each on 32 vCPUs (AMD EPYC, Intel Xeon).", "def2-TZVPD single points in PySCF, in four functionals in SMD water, and in ωB97M-V also in C-PCM and a vacuum, 6 runs (29 atoms): 588 to 864 s each on 8 vCPUs (AMD EPYC).", "search by a learned potential (OrbMol-v2) plus a model of solvation, 2 runs (13 to 16 atoms): 177 to 255 s each on 16 vCPUs (AMD EPYC, Intel Xeon).", "relaxation of the lowest candidates by B3LYP-D4 in C-PCM water, in PySCF (16 atoms): 183 s on 8 vCPUs (AMD EPYC).", "vibrations by B3LYP-D4 in C-PCM water, in PySCF (16 atoms): 183 s on 16 vCPUs (AMD EPYC).", "relaxation of the lowest candidates by B3LYP-D4 in C-PCM water, in PySCF, 4 runs (2 to 13 atoms): 12 to 258 s each on 4 vCPUs (AMD EPYC).", "vibrations by B3LYP-D4 in C-PCM water, in PySCF, 4 runs (2 to 13 atoms): 7 to 166 s each on 4 vCPUs (AMD EPYC).", "search by a learned potential (OrbMol-v2) plus a model of solvation, 3 runs (2 to 10 atoms): 11 to 237 s each on 4 vCPUs (AMD EPYC).", "def2-TZVPD single points in PySCF, in four functionals in SMD water, and in ωB97M-V also in C-PCM and a vacuum, 5 runs (2 to 16 atoms): 11 to 315 s each on 4 vCPUs (AMD EPYC)."]}